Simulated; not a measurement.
{"material": "amorphous SiO₂/largely crystalline HfO₂ with an oxide layer of 50% Lu and 50% Ti", "family": "dipole layers between amorphous silica and largely crystalline hafnia", "design": {"dopant": "Lu", "codopant": "Ti", "share": 50}, "added_cations_1e14_per_cm2": {"Lu": 3.63, "Ti": 3.63}, "method": "Learned potentials made this structure. NEP89 quenched the two films, and PET-MAD relaxed them, and then, with every mass set to 25 u, melted the middle of the stack at 5000 K, held it at 3200 K for 4.5 ps, cooled it to 1400 K in 9 ps and then to 100 K, and relaxed it. r²SCAN at 500 eV (PAW, Γ point, dipole correction) then relaxed it for up to 12 steps, towards 0.12 eV/Å. Atoms tagged 0 stayed where the potentials put them, and those tagged 2 moved as one body. The undoped stacks' and crystalline oxides' values were calculated beforehand in the DFT code, with the same PAW files. A threshold shift is the vacuum step of a blank, which is the same stack with a layer of HfO₂, less this stack's.", "check_against_measurements": "This method missed its check: for six elements, differences between mean shifts were 0.32 V off, where 0.25 was allowed and predicting no change gives 0.44. That supports a large change's direction, and not its size. The other quantities are unchecked. No measured shift was compared for Lu. Measured with Ti alone, in other stacks: about +0.25 V for 1 nm of its oxide (Maeng et al., Applied Physics Letters 96, 082905, 2010).", "limits": "There is no silicon channel, gate metal or fixed charge, and the layer was put at the interface by hand. The potentials have no explicit long-range electrostatics. PET-MAD's energies favour large dipoles more than r²SCAN's do, so it probably exaggerates differences between layers. The slab's free faces can set its gap. The melt's height is fixed by an assumed volume for each oxide, which the added thickness mostly repeats.", "note": "This is one small glass. Its step scatters from glass to glass by 0.6 to 1.2 V, depending on the layer, so only the mean of many is a prediction. A state's shares are as the DFT code divides it among the atoms, and another division would give other shares.", "zero_of_the_shifts": "The blank only adds HfO₂ to HfO₂, which should shift nothing, yet its vacuum step lies 0.26 ± 0.05 V from that of the stack with no layer, for an unknown cause. So the zero of these shifts is unsure by about that much, and those from the blank were mostly more negative than the measured ones. This layer's mean shift is negative from the blank and positive from the stack with no layer, so the calculation doesn't show which way it moves a threshold.", "threshold_shift_of_all_cells_V": {"mean": -0.128, "standard_error": 0.069, "cells": 127, "mean_from_the_stack_with_no_layer": 0.135}, "r2SCAN": {"vacuum_step_hafnia_less_silica_eV": -1.325, "slab_gap_eV": 3.426, "highest_filled_state_shares": {"O": 0.91, "Si": 0.04, "Hf": 0.0, "Ti": 0.0, "Lu": 0.05}, "lowest_empty_state_shares": {"O": 0.19, "Si": 0.01, "Hf": 0.02, "Ti": 0.78, "Lu": 0.0}, "threshold_shift_V": 0.529, "largest_force_left_eV_per_angstrom": 0.088, "dopants": {"Lu": {"effective_coordination_number": 4.59, "oxygen_bond_angstrom": 2.19, "share_of_its_oxygens_on_Si": 0.72, "share_of_its_oxygens_on_Hf": 0.22}, "Ti": {"effective_coordination_number": 4.29, "oxygen_bond_angstrom": 1.872, "share_of_its_oxygens_on_Si": 0.42, "share_of_its_oxygens_on_Hf": 0.47}}, "Si_O_Si_bridges": 40, "oxygens_on_one_Si": 16, "O_O_bonds": 0}, "structure_from_the_learned_potentials": {"cell_angstrom": [10.5, 10.5, 29.0], "elements": "O Si O O Si O O O Si O O O Si Si O O Si O O Si Si Si O O O O O O O Si Si O O Si O Si Si O Si O O O O O O O Si O O Si O Si O Si O Si O O O Si O O O Si O O Si Si O O O O O O Hf O O Hf O Hf O Hf O O Hf O O O O O O Hf O O Hf Hf O O Hf O Hf O O O O O O Hf Hf Hf O Hf O Hf Hf O Hf O O O O Hf O O O Hf Hf O O Hf O O O Hf O O Hf O O O Hf O O O O Ti Ti O Lu O O Ti O Ti O O Lu Lu Lu O O O O O O O", "tags": "1110100111100111100000000110110111001101000010001111101001101001000010112221222212112121221121211111221121111122211211221122122112221211122212211111111111111111111111", "positions_angstrom": [[9.741, 9.261, 10.343], [0.538, 8.628, 11.072], [5.988, 6.189, 9.092], [5.727, 4.44, 7.364], [4.591, 6.889, 11.911], [9.86, 3.636, 5.964], [4.069, 10.345, 7.703], [7.51, 8.032, 10.58], [8.86, 2.299, 15.501], [7.029, 3.956, 9.82], [4.396, 7.559, 10.423], [3.89, 1.062, 5.361], [5.192, 7.603, 6.149], [6.006, 1.292, 11.138], [0.682, 4.911, 9.948], [3.151, 5.805, 9.157], [1.563, 6.126, 9.326], [2.062, 2.992, 5.713], [9.553, 6.292, 6.122], [6.739, 4.906, 8.522], [4.602, 10.347, 6.158], [10.162, 10.208, 6.59], [0.714, 2.523, 7.901], [4.682, 3.587, 5.276], [3.867, 2.398, 7.619], [1.277, 6.671, 14.333], [2.133, 1.501, 12.318], [0.279, 1.008, 5.793], [8.914, 2.314, 9.028], [8.48, 8.62, 9.475], [3.622, 2.554, 6.0], [9.078, 6.854, 14.268], [9.206, 6.118, 11.493], [5.896, 9.547, 13.149], [6.201, 0.14, 6.325], [4.479, 6.776, 8.992], [0.026, 7.599, 14.055], [0.517, 1.478, 10.384], [4.22, 1.172, 8.645], [3.035, 1.095, 9.76], [7.399, 4.626, 5.388], [4.439, 8.884, 5.451], [8.222, 4.952, 7.836], [5.248, 6.187, 5.354], [5.55, 1.324, 9.546], [1.017, 6.368, 7.83], [5.783, 4.693, 5.772], [9.318, 7.638, 8.458], [0.106, 8.316, 12.609], [10.254, 4.98, 11.283], [1.722, 9.728, 11.091], [1.943, 0.797, 10.882], [10.497, 8.804, 15.24], [8.778, 4.847, 6.289], [5.209, 2.312, 12.098], [7.301, 9.563, 6.828], [8.658, 9.953, 6.049], [9.365, 3.551, 11.304], [3.206, 6.444, 12.595], [10.303, 7.266, 7.214], [7.561, 1.767, 11.182], [10.142, 0.188, 8.145], [4.367, 7.405, 7.519], [8.19, 2.946, 10.31], [7.586, 9.566, 8.431], [0.325, 8.695, 6.56], [10.347, 1.604, 8.912], [0.586, 2.57, 6.285], [0.769, 4.66, 12.517], [6.732, 8.081, 6.426], [5.971, 10.287, 11.693], [1.224, 7.38, 10.3], [8.656, 9.485, 21.709], [5.157, 6.763, 21.908], [1.658, 8.237, 23.294], [3.896, 8.095, 19.137], [3.399, 1.841, 23.718], [10.403, 0.4, 22.188], [5.15, 4.233, 21.712], [10.404, 5.649, 22.195], [10.405, 4.855, 20.001], [5.159, 8.236, 23.299], [3.448, 5.484, 20.022], [10.466, 5.208, 16.227], [6.905, 0.399, 22.195], [3.457, 0.318, 20.025], [6.902, 1.838, 23.723], [1.299, 2.587, 18.488], [10.407, 9.532, 23.661], [1.655, 6.762, 21.906], [8.883, 7.482, 19.24], [8.559, 4.103, 19.593], [1.653, 1.513, 21.902], [1.946, 5.203, 17.953], [8.651, 2.985, 23.299], [3.332, 6.705, 17.917], [8.865, 2.306, 18.772], [5.39, 8.015, 12.783], [6.856, 1.673, 18.25], [6.636, 8.625, 18.713], [1.651, 2.984, 23.295], [6.91, 9.532, 23.671], [5.114, 5.723, 17.789], [5.662, 3.219, 17.686], [3.406, 7.092, 23.718], [7.728, 1.489, 16.371], [3.594, 2.985, 19.51], [5.195, 4.258, 19.507], [10.368, 1.058, 18.191], [1.819, 4.189, 19.664], [10.403, 1.838, 23.719], [3.404, 5.649, 22.193], [8.656, 6.763, 21.907], [4.808, 4.104, 16.036], [3.225, 1.405, 18.298], [8.654, 1.516, 21.906], [1.437, 3.732, 16.417], [5.094, 0.539, 18.033], [3.409, 9.535, 23.67], [10.408, 7.09, 23.722], [10.258, 2.314, 16.433], [8.563, 9.375, 19.568], [5.162, 9.483, 21.713], [5.155, 1.512, 21.909], [6.892, 5.527, 20.013], [8.658, 8.236, 23.296], [6.904, 5.648, 22.196], [6.755, 2.985, 19.854], [9.049, 10.039, 17.652], [3.404, 0.399, 22.192], [6.894, 4.281, 23.673], [1.661, 9.484, 21.708], [1.654, 0.111, 17.582], [5.151, 2.987, 23.298], [6.968, 0.252, 19.964], [10.183, 0.154, 19.973], [5.036, 9.601, 19.59], [8.645, 4.235, 21.715], [6.908, 7.089, 23.724], [1.651, 4.234, 21.712], [7.274, 6.776, 18.344], [10.396, 4.281, 23.669], [3.4, 4.284, 23.67], [8.375, 3.847, 15.21], [4.956, 10.377, 14.096], [8.811, 5.482, 15.917], [5.357, 4.03, 13.164], [5.24, 2.737, 14.687], [8.371, 9.106, 15.672], [2.719, 8.038, 16.583], [7.849, 7.222, 16.469], [2.276, 5.247, 13.714], [3.217, 2.606, 16.583], [1.707, 9.446, 16.063], [1.463, 3.334, 14.477], [2.357, 0.022, 14.931], [3.662, 1.49, 13.955], [0.288, 2.515, 12.921], [7.582, 7.096, 12.396], [9.315, 1.615, 14.118], [5.731, 5.67, 11.999], [5.771, 5.141, 14.625], [3.02, 5.061, 15.597], [3.617, 4.005, 13.119], [7.36, 9.112, 13.775], [8.238, 4.994, 17.772]]}, "structure_after_r2SCAN": {"cell_angstrom": [10.5, 10.5, 29.0], "elements": "O Si O O Si O O O Si O O O Si Si O O Si O O Si Si Si O O O O O O O Si Si O O Si O Si Si O Si O O O O O O O Si O O Si O Si O Si O Si O O O Si O O O Si O O Si Si O O O O O O Hf O O Hf O Hf O Hf O O Hf O O O O O O Hf O O Hf Hf O O Hf O Hf O O O O O O Hf Hf Hf O Hf O Hf Hf O Hf O O O O Hf O O O Hf Hf O O Hf O O O Hf O O Hf O O O Hf O O O O Ti Ti O Lu O O Ti O Ti O O Lu Lu Lu O O O O O O O", "tags": "1110100111100111100000000110110111001101000010001111101001101001000010112221222212112121221121211111221121111122211211221122122112221211122212211111111111111111111111", "positions_angstrom": [[9.742, 9.305, 10.291], [0.526, 8.66, 11.022], [5.988, 6.189, 9.096], [5.727, 4.44, 7.364], [4.514, 6.99, 11.854], [9.86, 3.636, 5.964], [4.069, 10.345, 7.703], [7.486, 8.101, 10.567], [8.734, 2.464, 15.346], [7.008, 3.943, 9.813], [4.376, 7.651, 10.362], [3.89, 1.062, 5.361], [5.192, 7.603, 6.149], [5.963, 1.346, 11.1], [0.652, 4.917, 9.905], [3.15, 5.806, 9.184], [1.558, 6.132, 9.322], [2.062, 2.992, 5.713], [9.553, 6.292, 6.122], [6.739, 4.906, 8.522], [4.602, 10.347, 6.158], [10.162, 10.208, 6.59], [0.714, 2.523, 7.901], [4.682, 3.587, 5.276], [3.867, 2.398, 7.619], [1.196, 6.77, 14.263], [2.139, 1.535, 12.299], [0.279, 1.008, 5.793], [8.9, 2.291, 9.018], [8.482, 8.636, 9.458], [3.622, 2.554, 6.0], [9.009, 6.905, 14.138], [9.112, 6.144, 11.384], [5.813, 9.622, 13.097], [6.201, 0.14, 6.325], [4.479, 6.776, 8.992], [-0.06, 7.685, 13.986], [0.521, 1.497, 10.384], [4.22, 1.172, 8.645], [3.051, 1.103, 9.767], [7.399, 4.626, 5.388], [4.439, 8.884, 5.451], [8.222, 4.952, 7.836], [5.248, 6.187, 5.354], [5.563, 1.375, 9.503], [1.017, 6.368, 7.83], [5.783, 4.693, 5.772], [9.318, 7.638, 8.458], [0.033, 8.394, 12.546], [10.179, 5.021, 11.205], [1.724, 9.745, 11.068], [1.951, 0.814, 10.875], [10.373, 8.908, 15.145], [8.778, 4.847, 6.289], [5.182, 2.399, 12.036], [7.301, 9.563, 6.828], [8.658, 9.953, 6.049], [9.327, 3.57, 11.258], [3.106, 6.554, 12.485], [10.303, 7.266, 7.214], [7.537, 1.751, 11.175], [10.142, 0.188, 8.145], [4.367, 7.405, 7.519], [8.163, 2.922, 10.289], [7.586, 9.566, 8.431], [0.325, 8.695, 6.56], [10.347, 1.604, 8.912], [0.586, 2.57, 6.285], [0.686, 4.742, 12.447], [6.732, 8.081, 6.426], [5.808, 10.345, 11.637], [1.203, 7.391, 10.286], [8.49, 9.746, 21.535], [4.991, 7.023, 21.734], [1.491, 8.498, 23.12], [3.802, 8.314, 19.022], [3.232, 2.102, 23.544], [10.237, 0.661, 22.014], [4.984, 4.494, 21.537], [10.237, 5.91, 22.021], [10.248, 5.097, 19.818], [4.993, 8.497, 23.124], [3.285, 5.738, 19.845], [10.312, 5.352, 16.096], [6.738, 0.659, 22.021], [3.307, 0.549, 19.866], [6.736, 2.099, 23.549], [1.156, 2.809, 18.328], [10.241, 9.793, 23.487], [1.488, 7.023, 21.732], [8.723, 7.711, 19.053], [8.404, 4.356, 19.421], [1.487, 1.774, 21.728], [1.822, 5.4, 17.776], [8.485, 3.246, 23.125], [3.209, 6.913, 17.831], [8.719, 2.564, 18.609], [5.279, 8.095, 12.778], [6.709, 1.91, 18.102], [6.506, 8.883, 18.53], [1.485, 3.245, 23.121], [6.744, 9.793, 23.497], [4.98, 5.958, 17.616], [5.536, 3.452, 17.544], [3.24, 7.353, 23.544], [7.596, 1.677, 16.23], [3.443, 3.228, 19.343], [5.054, 4.484, 19.352], [10.214, 1.287, 18.05], [1.664, 4.42, 19.492], [10.237, 2.098, 23.545], [3.238, 5.91, 22.019], [8.49, 7.024, 21.733], [4.696, 4.324, 15.892], [3.069, 1.625, 18.146], [8.487, 1.776, 21.732], [1.31, 3.907, 16.277], [4.94, 0.776, 17.878], [3.243, 9.796, 23.495], [10.242, 7.351, 23.548], [10.12, 2.504, 16.285], [8.41, 9.597, 19.408], [4.996, 9.744, 21.539], [4.988, 1.772, 21.735], [6.73, 5.784, 19.835], [8.492, 8.497, 23.122], [6.738, 5.909, 22.022], [6.608, 3.221, 19.716], [8.933, 10.26, 17.507], [3.238, 0.66, 22.018], [6.728, 4.542, 23.498], [1.494, 9.744, 21.534], [1.497, 0.332, 17.45], [4.985, 3.247, 23.123], [6.818, 0.496, 19.8], [10.018, 0.407, 19.828], [4.899, 9.852, 19.428], [8.479, 4.496, 21.54], [6.742, 7.349, 23.549], [1.485, 4.494, 21.538], [7.11, 7.023, 18.144], [10.23, 4.541, 23.494], [3.234, 4.544, 23.495], [8.249, 4.001, 15.031], [4.948, 10.474, 14.104], [8.663, 5.642, 15.758], [5.272, 4.129, 13.049], [5.187, 2.911, 14.607], [8.267, 9.335, 15.55], [2.598, 8.243, 16.497], [7.718, 7.438, 16.285], [2.179, 5.356, 13.591], [3.114, 2.773, 16.428], [1.558, 9.612, 15.983], [1.391, 3.439, 14.367], [2.264, 0.14, 14.839], [3.633, 1.594, 13.948], [0.258, 2.56, 12.83], [7.515, 7.138, 12.359], [9.211, 1.721, 14.002], [5.638, 5.765, 11.909], [5.702, 5.31, 14.489], [2.906, 5.211, 15.439], [3.536, 4.104, 12.996], [7.308, 9.209, 13.642], [8.052, 5.218, 17.599]]}, "run_times": ["melt and quench of 2 cells with the learned potential PET-MAD, 64 runs (166 atoms): 2,174 to 5,168 s each on 4 vCPUs (AMD EPYC, Intel Xeon).", "r²SCAN relaxation, 128 runs (166 atoms): 127 to 1,199 s each on 16 vCPUs (AMD EPYC, Intel Xeon).", "HSE06 single point, 3 runs (166 atoms): 508 to 997 s each on 16 vCPUs (AMD EPYC, Intel Xeon)."]}